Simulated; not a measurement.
{"formula": "La2PdAl10", "space_group": "I4/mmm", "property": "electric field gradients and quadrupole couplings", "method": {"name": "r²SCAN", "program": "our DFT code", "known_error": "In our tests on 74 crystals, 83 quadrupole couplings of various elements lay typically 10% from the measured ones, and within 25% four times in five, though small ones can be far off."}, "notes": ["The gradients are for atoms at rest. Vzz is the tensor's principal value of largest size. A coupling is the size of eQVzz/h, for the isotope's tabulated quadrupole moment Q (Stone, IAEA, INDC(NDS)-0833, 2021). A site's number counts its element's sites in the structure's order.", "The gradient at Pd is what is left of large parts that cancel. In our repeats of gradients over 0.3 × 10²¹ V/m² that passed our other checks, our DFT code's and VASP's sizes differed by over a quarter at 3 of 36 sites of Pd and 12 of 55 of Pt."], "caution": "Some of these results are doubtful; see the notes after them.", "values": {"sites": {"La": {"Vzz_1e21_V_per_m2": 5.47, "asymmetry": 0.0, "isotope": "139La", "quadrupole_coupling_size_MHz": 27.2, "highest_NQR_line_MHz": 5.83}, "Pd": {"Vzz_1e21_V_per_m2": 3.69, "asymmetry": 0.0, "isotope": "105Pd", "quadrupole_coupling_size_MHz": 59.0, "highest_NQR_line_MHz": 17.7}, "Al1": {"Vzz_1e21_V_per_m2": -1.65, "asymmetry": 0.0, "Vzz_axis": "along c", "isotope": "27Al", "quadrupole_coupling_size_MHz": 5.85, "highest_NQR_line_MHz": 1.75}, "Al2": {"Vzz_1e21_V_per_m2": -0.32, "asymmetry": 0.0, "Vzz_axis": "along c (towards a neighbouring Al)", "isotope": "27Al", "quadrupole_coupling_size_MHz": 1.14, "highest_NQR_line_MHz": 0.341}, "Al3": {"Vzz_1e21_V_per_m2": -0.52, "asymmetry": 0.0, "Vzz_axis": "along c (towards a neighbouring Al)", "isotope": "27Al", "quadrupole_coupling_size_MHz": 1.83, "highest_NQR_line_MHz": 0.548}, "Al4": {"Vzz_1e21_V_per_m2": 2.11, "asymmetry": 0.08, "Vzz_axis": "at right angles to c", "isotope": "27Al", "quadrupole_coupling_size_MHz": 7.48, "highest_NQR_line_MHz": 2.24}}}, "structure": {"cell": {"a": 4.374, "c": 27.466}, "sites": [["La", "4e", 0, 0, 0.1462], ["Pd", "2a", 0, 0, 0], ["Al", "4d", 0, 0.5, 0.25], ["Al", "4e", 0, 0, 0.3037], ["Al", "4e", 0, 0, 0.3954], ["Al", "8g", 0, 0.5, 0.0496]], "relaxed_in": "r²SCAN", "starting_structure": "a guess, made by putting other elements into another crystal's structure, and relaxing or resizing it with learned potentials"}, "ground_state": {"method": "r²SCAN", "program": "our DFT code", "energy_above_hull_meV_per_atom": 0, "magnetic_order": "none"}, "notes_on_the_results": {"notes": ["At Al2, a coarser mesh of k-points changes the gradient by 18%.", "By Löwdin's projections, Al1's p orbital along the axis of Vzz holds 0.80 electrons, and the two across it 0.66 each on average; Al3's p orbital along the axis of Vzz holds 0.79 electrons, and the two across it 0.79 each on average; Al4's p orbital along the axis of Vzz holds 0.60 electrons, and the two across it 0.77 each on average. These counts move charge from anions to cations, so they compare only between sites with like neighbours, and to about 0.03 electron. In our tests an imbalance of under 0.2 electron followed the gradient poorly.", "At La and Pd, a coarser mesh of k-points may change the gradient by up to a quarter, or by 0.04 × 10²¹ V/m² where it is small."]}, "run_times": {"this_property": ["Our DFT code, r²SCAN single point with electric field gradients (13 atoms, 675 k-points): 10 s on 16 vCPUs (AMD EPYC).", "Our DFT code, r²SCAN single point with electric field gradients (13 atoms, 324 k-points): 16 s on 4 vCPUs (AMD EPYC).", "Our DFT code, r²SCAN single point (13 atoms, 324 k-points): 23 s on 4 vCPUs (AMD EPYC).", "Together these used 5.3 vCPU-minutes."]}}